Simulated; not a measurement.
{"formula": "SrThCu2Ge2", "space_group": "P-3m1", "property": "band gap", "method": {"name": "HSE06, without phonons or spin–orbit coupling, but for the values that name the coupling", "program": "dft", "known_error": "In our tests HSE06 closed several narrow gaps, of up to 0.3 eV, and an optical one of 0.75 eV. A zero can also be false where the real crystal has a lower symmetry."}, "structure": {"cell": {"a": 4.284, "c": 8.302}, "sites": [["Sr", "1a", 0, 0, 0], ["Th", "1b", 0, 0, 0.5], ["Cu", "2d", "1/3", "2/3", 0.2697], ["Ge", "2d", "1/3", "2/3", 0.7277]], "relaxed_in": "r²SCAN", "starting_structure": "a calculated one from the Alexandria database"}, "values": {"band_gap_eV": 0.0, "band_gap_with_spin_orbit_eV": 0.0}, "ground_state": {"method": "r²SCAN", "program": "dft", "energy_above_hull_meV_per_atom": 0, "band_gap_eV": 0.0, "band_gap_with_spin_orbit_eV": 0.0, "magnetic_order": "none"}, "notes_on_the_results": {"notes": ["When HSE06 is made self-consistent with spin–orbit coupling, any gap is still under 0.05 eV."]}, "run_times": {"this_property": ["HSE06 single point with band energies (6 atoms, 196 k-points, bands at 2 k-points): 42 s on 16 vCPUs (Intel Xeon).", "HSE06+SOC single point with band energies (6 atoms, 196 k-points, bands at 1 k-point): 4.1 min on 16 vCPUs (Intel Xeon).", "Together these used 76 vCPU-minutes."]}}